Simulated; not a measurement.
{"formula": "NbCrGe", "space_group": "P-62m", "property": "dilute substitutional solute", "of": {"solute": "As"}, "method": {"name": "r²SCAN supercell, relaxed in a fixed cell and corrected for its strain", "program": "dft", "known_error": "In pure non-magnetic metals, plain r²SCAN missed 22 measured heats of solution by 0.13 eV on average and up to 0.5, 32 changes of volume by 0.6 Å³ and up to 3.8, with transition metals' the worst, and 18 bindings with a vacancy by 0.07 eV and up to 0.2, and all three heats at saturation were 0.3 to 0.7 eV too high; no compound was checked; no magnet was checked in this functional."}, "notes": ["One atom of As took the place of one of Ge or Cr or Nb in a ferromagnetic supercell of 54 atoms that repeats every 9.9 Å, and the atoms were relaxed in the fixed cell. Each of four unlike sites was calculated.", "An element's sites are numbered in the order in which the structure lists them.", "The remaining notes are on the crystal's structure and ground state.", "r²SCAN puts the magnetic metals Cr, Fe and Co too low in energy beside many of their compounds, so one that has been made can seem unstable, most of all where that element is among its competing phases.", "r²SCAN can give a metal moments that are too large, or that the real one lacks, and can choose the wrong order.", "r²SCAN's large moments on Cr made several metals' volumes over 5% too large in our tests."], "caution": "The crystal's structure or ground state is in some doubt; see the notes after the results.", "values": {"replaces": "Ge", "site": ["Ge", "1a", 0, 0, 0], "heat_of_solution_from_its_element_eV": -0.52, "chemical_potential_of_the_replaced_atom_for_that_heat_from_its_element_eV": -0.04, "heat_of_solution_at_saturation_eV": 0.29, "change_of_volume_Å3_per_solute_atom": 0.4}, "structure": {"cell": {"a": 6.617, "c": 3.686}, "sites": [["Nb", "3f", 0.4159, 0, 0], ["Cr", "3g", 0.7512, 0, 0.5], ["Ge", "1a", 0, 0, 0], ["Ge", "2d", "1/3", "2/3", 0.5]], "relaxed_in": "r²SCAN", "starting_structure": "a calculated one from the Materials Project"}, "ground_state": {"method": "r²SCAN", "program": "dft", "energy_above_hull_meV_per_atom": 13, "magnetic_order": "ferromagnetic"}, "notes_on_the_results": {"notes": ["Its heat of solution on Ge1 is −0.52 eV, counted from black As (space group Cmce, not its usual form), so dissolving it gives off heat. That is for the growth of the host that favours the solute most, with a chemical potential, counted from the element at 0 K, of −0.04 eV for Ge, in equilibrium with elemental Cr, solid NbGe₂ from the Materials Project and solid Nb₄CrGe₃ from our own calculations. The heat would be −0.39 eV on Ge2, 1.76 eV on Cr and 1.92 eV on Nb, in the growth that favours each. At saturation the heat on Ge1 is 0.29 eV, with chemical potentials, counted from the elements at 0 K, of −0.81 eV for As and −0.04 eV for Ge, in equilibrium with elemental Cr, solid NbGe₂ from the Materials Project, solid Nb₄CrGe₃ from our own calculations and solid CrAs from the Materials Project. That heat depends on how stable solid Nb₄CrGe₃ really is, for which only a predicted structure was used. The higher the heat at saturation, the less dissolves.", "With the As on Ge1, relaxing moves the nearest atoms: 6 Cr by 0.01 Å outwards; 3 Nb by 0.01 Å inwards. The As stays on the site, and as nearest neighbours has 6 Cr at 2.48 Å and 3 Nb at 2.74 Å. By the cell's stress and the host's bulk modulus, each atom of As would swell the crystal by 0.4 Å³, or 3% of a mean atom's volume. The As has next to no moment. It changes the crystal's net moment by +0.94 μB.", "On Ge2 the As would change the volume by +0.4 Å³, and has 3 Cr at 2.53 Å and 6 Nb at 2.71 Å. On Cr it would change the volume by +4.9 Å³, and has 4 Ge at 2.65 to 2.68 Å, 2 Cr at 2.75 Å and 6 Nb at 2.81 to 3.02 Å. On Nb it would change the volume by +4.3 Å³, ends 0.64 Å off the site, and has 4 Cr at 2.57 Å and 5 Ge at 2.59 to 2.92 Å.", "No site between the atoms was calculated. Each cell was relaxed again after the As had been pushed 0.3 Å off its place, so that no symmetry could hold it. That gained no more than 0.02 eV. A lower form may still have been missed. Zero-point motion and the entropy of vibrations are left out.", "The remaining notes are on the crystal's structure and ground state.", "Learned potentials relaxed some other structures of this formula and put them higher, and DFT didn't calculate them, so one may still be lower."]}, "run_times": {"this_property": ["Choice of a supercell: 2 s on 16 vCPUs (Intel Xeon).", "r²SCAN single point, 7 runs (spin-polarised): from 63 s (9 atoms, 1,050 k-points) to 5.5 min (54 atoms, 175 k-points) on 16 vCPUs (AMD EPYC), summing to 20 min.", "r²SCAN relaxation in a fixed cell, 12 runs (54 atoms, 3×3×3 k-mesh, spin-polarised): from 57 s (4 steps) to 3.5 min (6 steps) on 16 vCPUs (AMD EPYC), summing to 28 min.", "Together these used 13 vCPU-hours.", "Its runs, timed or not, include those on the perfect crystal, but not any shared ones behind its elements' energies and its competing phases."]}}